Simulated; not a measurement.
{"formula": "RbVBr3", "space_group": "P6_3cm", "property": "refractive index and optical absorption", "method": {"name": "r²SCAN+U+rVV10 by independent particles, moved to HSE06's gap, without excitons, local fields, phonons or spin–orbit coupling", "program": "dft", "known_error": "We have no test on magnets, and in our tests on 54 other crystals with direct gaps over 1.2 eV, it missed the refractive index measured below the gap by 3% on average."}, "notes": ["In a magnet one shift for all transitions is crude, and those within an ion's own shell, which colour many such crystals, are missing.", "The onsets share the error of HSE06's gap. In our tests on 44 magnetic insulators of 3d metals, HSE06 missed the measured gap, mostly an edge of absorption, by 0.7 eV on average, and was usually too wide.", "The remaining notes are on the crystal's structure and ground state.", "In our tests on five chlorides and bromides, the gap in r²SCAN with a U was up to 1.5 eV too narrow.", "r²SCAN+U+rVV10 can choose the wrong magnetic order, or give one to a crystal that really has none."], "values": {"refractive_index_at_long_wavelengths": 1.83, "electronic_permittivity": 3.34, "refractive_index_at_589_nm": 1.86, "refractive_index_at_589_nm_by_polarisation": {"across c": 1.85, "along c": 1.9}, "birefringence_at_long_wavelengths": 0.043, "birefringence_at_589_nm": 0.049, "abbe_number": 33, "onset_of_direct_absorption_at_1_per_μm_eV": 4.22, "onset_above_band_gap_eV": 0.12, "onset_of_direct_absorption_at_10_per_μm_eV": 5.15, "direct_absorption_at_589_nm_per_μm": 0, "efficiency_of_an_ideal_solar_cell_0.5_μm_thick_by_direct_absorption_percent": 0.0}, "structure": {"cell": {"a": 12.774, "c": 6.287}, "sites": [["Rb", "6c", 0.3342, 0, 0], ["V", "2a", 0, 0, 0.2056], ["V", "4b", "1/3", "2/3", 0.2742], ["Br", "6c", 0.1656, 0, 0.455], ["Br", "12d", 0.1679, 0.5008, 0.5245]], "relaxed_in": "r²SCAN+U+rVV10 (U = 1 eV on V)", "starting_structure": "a measured one from the Crystallography Open Database"}, "ground_state": {"method": "r²SCAN+U+rVV10", "program": "dft", "energy_above_hull_meV_per_atom": 0, "magnetic_order": "antiferromagnetic"}, "notes_on_the_results": {"notes": ["Every transition is moved up by 0.98 eV, which makes the least direct gap 4.16 eV, as in HSE06. The band gap in HSE06 is 4.10 eV, and without phonons nothing is absorbed between the two.", "The transition across r²SCAN+U+rVV10's least direct gap, at M, is forbidden or nearly so: its Kane energy 2|p|²/m is under 0.01 eV. The first transition at that point whose mean Kane energy is 1 eV or more lies 1.82 eV higher.", "The polarisations' onsets lie close together: their spread, from where one reaches 1 per μm to where all do, is 0.02 eV.", "Up to 11 eV, the mean ε₂, smoothed by 0.1 eV, has 5 peaks, of which the lowest in energy and the most prominent are 0.26 at 4.4 eV, 1.8 at 6.1 eV, 4.4 at 7.4 eV and 4.5 at 9.9 eV."]}, "run_times": {"this_property": ["HSE06 single point with band energies (30 atoms, 12 k-points, bands at 4 k-points, spin-polarised): 2.2 min on 32 vCPUs (AMD EPYC).", "r²SCAN+U+rVV10 single point with independent-particle optics (30 atoms, 54 k-points, 315 bands, k·p interpolation between the k-points, spin-polarised): 4.2 min on 16 vCPUs (AMD EPYC).", "r²SCAN+U+rVV10 single point with independent-particle optics (30 atoms, 54 k-points, 1 k-point for the optics, 95 empty bands, spin-polarised): 3.2 min on 16 vCPUs (AMD EPYC).", "Together these used 3.1 vCPU-hours."]}}